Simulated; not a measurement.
{"formula": "CsK3H4", "space_group": "I4/mmm", "property": "refractive index and optical absorption", "method": {"name": "r²SCAN+rVV10 by independent particles, moved to HSE06's gap, without excitons, local fields, phonons or spin–orbit coupling", "program": "dft", "known_error": "In our tests on 54 crystals with direct gaps over 1.2 eV, it missed the refractive index measured below the gap by 3% on average, while Abbe numbers were about a quarter too high, and absorption near the edge was often only half the measured."}, "notes": ["The onsets share the error of HSE06's gap. In our tests on 150 semiconductors to which it gave 1 to 4 eV, HSE06 missed the measured gap by 0.3 eV on average, and was up to about 1 eV too narrow in ionic ones.", "Coordinates of k are in the reciprocal axes of the conventional cell.", "The remaining notes are on the crystal's structure and ground state.", "The gap in r²SCAN+rVV10 is typically 20 to 30% too narrow, by our tests."], "values": {"refractive_index_at_long_wavelengths": 1.62, "electronic_permittivity": 2.64, "refractive_index_at_589_nm": 1.67, "refractive_index_at_589_nm_by_polarisation": {"across c": 1.68, "along c": 1.67}, "birefringence_at_long_wavelengths": 0.007, "birefringence_at_589_nm": 0.007, "abbe_number": 17, "onset_of_direct_absorption_at_1_per_μm_eV": 3.61, "onset_above_band_gap_eV": 0.09, "onset_of_direct_absorption_at_10_per_μm_eV": 4.2, "direct_absorption_at_589_nm_per_μm": 0, "efficiency_of_an_ideal_solar_cell_0.5_μm_thick_by_direct_absorption_percent": 0.8}, "structure": {"cell": {"a": 5.863, "c": 11.574}, "sites": [["Cs", "2a", 0, 0, 0], ["K", "2b", 0, 0, 0.5], ["K", "4d", 0, 0.5, 0.25], ["H", "4c", 0, 0.5, 0], ["H", "4e", 0, 0, 0.267]], "relaxed_in": "r²SCAN+rVV10", "starting_structure": "a calculated one from the Alexandria database"}, "ground_state": {"method": "r²SCAN+rVV10", "program": "dft", "energy_above_hull_meV_per_atom": 31, "magnetic_order": "none"}, "notes_on_the_results": {"notes": ["Every transition is moved up by 0.67 eV, which makes the least direct gap 3.52 eV, as in HSE06. That is also its band gap.", "The transition across r²SCAN+rVV10's least direct gap, at the zone-boundary point k = (0.5, 0.5, 0), is weak: its Kane energy 2|p|²/m is 0.48 eV, as a mean over polarisations (0.00 across c and 1.4 along c). The first transition at that point whose mean Kane energy is 1 eV or more lies 0.42 eV higher.", "Some polarisation reaches 1 per μm at 3.53 eV, and at 3.93 eV all of them do, a spread of 0.40 eV. By axis, it is first reached at 3.93 eV across c and 3.53 eV along c.", "Up to 11 eV, the mean ε₂, smoothed by 0.1 eV, has 5 peaks, of which the lowest in energy and the most prominent are 2.5 at 5.8 eV, 3.1 at 6.9 eV, 2.0 at 7.7 eV and 2.1 at 8.4 eV."]}, "run_times": {"this_property": ["HSE06 single point with band energies (8 atoms, 75 k-points, bands at 3 k-points): 9 s on 16 vCPUs (Intel Xeon).", "r²SCAN+rVV10 single point with independent-particle optics (8 atoms, 75 k-points, 57 bands, k·p interpolation between the k-points): 29 s on 4 vCPUs (AMD EPYC).", "r²SCAN+rVV10 single point with independent-particle optics (8 atoms, 75 k-points, 1 k-point for the optics, 17 empty bands): 18 s on 4 vCPUs (Intel Xeon).", "Together these used 5.5 vCPU-minutes."]}}